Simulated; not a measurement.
{"subject": "Segregation of P in place of Al to the Σ5 (310)[001] symmetric tilt boundary of Al3Sc (L12)", "series": ["Guests in place of Al at the Σ5 (310)[001] symmetric tilt boundary of Al3Sc (L12), in which the guest changes", "P in place of Al at the grain boundaries of Al3Sc (L12), in which the boundary changes"], "method": "Plane-wave PAW r²SCAN, at a cutoff of 330 eV, with no spin–orbit coupling, zero-point energy or entropy. The periodic cell has 176 sites and one guest for every 1.06 nm² of the boundary, 8.2 Å from its images. Its size is fixed, and its second boundary, whose atoms are held, is 14.6 Å away. The learned potential PET-MAD proposed forms at the boundary from 97 starts. r²SCAN relaxed 6 of those forms, mostly the likeliest to be lowest. The perfect crystal, in a cell of 108 sites, was searched likewise. Throughout, the perfect crystal included, the guest replaces one Al atom. It may prefer another sort of site, which isn't compared here. A guest beside a vacancy wasn't tried, and a large one may lie lower there. Relaxations ran to 0.015 eV/Å, looser than the program's default, on 4 k-points with a Gaussian smearing of 0.25 eV. Each energy is a single point on 19 k-points, at a smearing of 0.15 eV, with a search for lower electronic states, extrapolated to no smearing. In those the program solves a few k-points and interpolates to the rest, which isn't its default, and the search's trials take a coarser mesh. The other cells' meshes are about as dense. The other methods are such single points on r²SCAN's lowest structures, scaled to their own volume of Al3Sc: PBEsol (300 eV, lengths × 0.9961) and RPBE (300 eV, lengths × 1.0128). Neighbours are an element's atoms up to 1.25 times as far as its nearest. A Bader charge is left out where the program warned that the basins are ill-defined. A segregation energy is a form's energy less that of the guest's lowest form in the perfect crystal, so a negative one means that the boundary binds it. Whether the guest would dissolve or precipitate isn't tested.", "known_errors": "In our tests on 6 cases in conducting compounds, twice the area moved the lowest segregation energy by 0.03 eV on average (3% of the mean size, and at most 0.05 eV), and the change in the work of separation by 0.02 eV on average (2% of the mean size, and at most 0.03 eV). Harder searches on other potentials found a form over 0.05 eV lower, in the bulk or at the boundary, in 1 of 20 random cases, and on the faces in 1 of 20. The wider cells were of NiAl, RuAl and TiN, the searches were in those, ZrN and TaN, and neither had a silicide or an antisite.", "lab_check": "Too few measurements could be compared to pass or fail our segregation energies in conducting compounds. Against the only one, a loosely measured free energy in NiAl, r²SCAN bound the guest too strongly, by 438% of the measured size.", "clean_boundary": {"method": "r²SCAN", "crystal": "L12", "sigma": 5, "disorientation_deg": 36.87, "energy_J_m2": 0.948, "excess_volume_A": 0.36, "work_of_separation_J_m2": 2.34, "roomiest_hole_radius_A": 2.33, "roomiest_hole_radius_in_the_bulk_A": 2.04, "repeat_in_coincidence_cells": 1, "found_by": "A search of 14,203 trials on interatomic potentials, ranked by the learned PET-MAD, varied the grains' slide, the boundary's number of atoms and its repeat, at the crystal's composition. r²SCAN relaxed the lowest candidates, and this is the lowest of those that ended soundly, or the simplest that ties with it."}, "in_the_perfect_crystal": [{"form": "in place of Al", "r²SCAN": {"site_without_the_guest": {"neighbours": "4 Sc at a mean 2.89 Å and 8 Al at a mean 2.89 Å", "Voronoi_volume_A3": 17.1}, "guest_to_neighbours_A": {"Sc": [2.77, 2.77, 2.77, 2.77], "Al": [2.94, 2.94, 2.94, 2.94, 2.95, 2.95, 2.95, 2.95]}, "guest_Voronoi_volume_A3": 16.9, "largest_move_of_the_host_A": 0.12, "guest_Bader_charge_e": -1.65}}], "at_the_boundary": [{"form": "in place of Al, 0.4 Å from the plane", "such_places_per_nm2": 1.89, "r²SCAN": {"site_without_the_guest": {"neighbours": "6 Al at a mean 2.77 Å and 4 Sc at a mean 2.91 Å", "Voronoi_volume_A3": 16.7}, "guest_off_that_site_A": 0.58, "guest_to_neighbours_A": {"Al": [2.38, 2.76, 2.95, 2.95], "Sc": [2.62, 2.62, 2.63, 2.63]}, "guest_Voronoi_volume_A3": 16.0, "largest_move_of_the_host_A": 0.18, "segregation_energy_eV": -1.08}}, {"form": "in place of Al, 1.9 Å from the plane", "such_places_per_nm2": 1.89, "r²SCAN": {"site_without_the_guest": {"neighbours": "6 Al at a mean 2.76 Å and 4 Sc at a mean 2.91 Å", "Voronoi_volume_A3": 17.0}, "guest_to_neighbours_A": {"Al": [2.45, 2.65, 2.73, 2.73, 2.78], "Sc": [2.76, 2.77, 2.8, 2.8]}, "guest_Voronoi_volume_A3": 15.9, "largest_move_of_the_host_A": 0.18, "segregation_energy_eV": -0.98}}, {"form": "in place of Al, 0.6 Å from the plane (the tightest site)", "such_places_per_nm2": 1.89, "r²SCAN": {"site_without_the_guest": {"neighbours": "7 Al at a mean 2.74 Å and 3 Sc at a mean 2.90 Å", "Voronoi_volume_A3": 16.5}, "guest_to_neighbours_A": {"Al": [2.63, 2.7, 2.71, 2.76, 2.87, 2.88, 2.88], "Sc": [2.76, 2.77, 2.8]}, "guest_Voronoi_volume_A3": 16.2, "largest_move_of_the_host_A": 0.12, "guest_Bader_charge_e": -2.14, "segregation_energy_eV": -0.97}}, {"form": "in place of Al, 1.8 Å from the plane", "such_places_per_nm2": 1.89, "r²SCAN": {"site_without_the_guest": {"neighbours": "6 Al at a mean 2.75 Å and 4 Sc at a mean 2.93 Å", "Voronoi_volume_A3": 17.3}, "guest_off_that_site_A": 0.35, "guest_to_neighbours_A": {"Al": [2.56, 2.64, 2.91, 3.05, 3.05, 3.08], "Sc": [2.68, 2.69, 2.77, 2.77]}, "guest_Voronoi_volume_A3": 16.9, "largest_move_of_the_host_A": 0.12, "guest_Bader_charge_e": -1.99, "segregation_energy_eV": -0.93}}, {"form": "in place of Al, 2.2 Å from the plane", "such_places_per_nm2": 1.89, "r²SCAN": {"site_without_the_guest": {"neighbours": "6 Al at a mean 2.90 Å and 6 Sc at a mean 3.04 Å", "Voronoi_volume_A3": 18.4}, "guest_off_that_site_A": 0.65, "guest_to_neighbours_A": {"Al": [2.48, 2.49], "Sc": [2.8, 2.8, 2.84, 2.84, 2.9, 2.9]}, "guest_Voronoi_volume_A3": 17.7, "largest_move_of_the_host_A": 0.23, "segregation_energy_eV": -0.81}}, {"form": "in place of Al, 0.7 Å from the plane (the roomiest site)", "such_places_per_nm2": 1.89, "r²SCAN": {"site_without_the_guest": {"neighbours": "6 Al at a mean 2.78 Å and 4 Sc at a mean 3.04 Å", "Voronoi_volume_A3": 18.7}, "guest_off_that_site_A": 0.49, "guest_to_neighbours_A": {"Al": [2.45, 2.63, 2.63], "Sc": [2.55, 2.86, 2.93, 2.93]}, "guest_Voronoi_volume_A3": 17.5, "largest_move_of_the_host_A": 0.33, "guest_Bader_charge_e": -2.09, "segregation_energy_eV": -0.71}}], "lowest_form": {"segregation_energy_eV": {"r²SCAN": -1.08, "PBEsol": -1.0, "RPBE": -1.01}, "agreement": "The methods agree on the sign. In r²SCAN, PBEsol and RPBE the boundary binds the guest. They span 0.08 eV, or 7% of the largest."}, "cohesion": {"method": "The cell is parted at the weakest cut that was found for the clean boundary (others may be as weak) by 13 Å of vacuum, with a dipole correction, and relaxed. The change in the work of separation is the guest's energy on the faces less that in its lowest form at the boundary (Rice and Wang's measure), so a positive one strengthens it and a negative one embrittles it. This is ideal brittle parting, with no plasticity, and it matters only as far as the guest gathers there. r²SCAN relaxed 7 of the potential's forms on the faces.", "lab_check": "Too few measurements could be compared to pass or fail our changes to cohesion in conducting compounds. r²SCAN had the right sign for 0 of 2 guests that mechanical tests find to strengthen NiAl's boundaries, or for 2 of 2 with the guest left where the cut finds it. No other compound was checked.", "with_the_guest_in_its_lowest_form_on_or_just_under_either_face": {"form": "in place of Al, 0.4 Å beneath the outermost plane of a face that ends in Al, though open to the vacuum", "r²SCAN": {"site_without_the_guest": {"neighbours": "4 Al at a mean 2.77 Å and 2 Sc at a mean 2.89 Å"}, "guest_off_that_site_A": 0.37, "guest_to_neighbours_A": {"Al": [2.56, 2.57, 2.63, 2.63], "Sc": [2.7, 2.7]}, "largest_move_of_the_host_A": 0.12, "guest_Bader_charge_e": -2.07, "change_in_work_function_eV": -0.14, "segregation_energy_eV": -1.82}, "change_in_work_of_separation_eV_per_guest": {"r²SCAN": -0.74, "PBEsol": -0.58, "RPBE": -0.63}, "at_this_coverage": {"r²SCAN": {"J_m2": -0.11, "percent_of_the_clean_work": -4.8}}, "agreement": "The methods agree on the sign. In r²SCAN, PBEsol and RPBE it lowers the work of separation of the boundary. They span 0.16 eV, or 22% of the largest."}, "with_the_guest_left_where_that_cut_finds_it": {"form": "0.4 Å beneath the outermost plane of a face that ends in Al, though open to the vacuum, with one Al site left empty on the other face", "r²SCAN": {"site_without_the_guest": {"neighbours": "4 Al at a mean 2.68 Å and 2 Sc at a mean 3.01 Å"}, "guest_to_neighbours_A": {"Al": [2.47, 2.48], "Sc": [2.56, 2.56]}, "largest_move_of_the_host_A": 0.2, "guest_Bader_charge_e": -1.83, "change_in_work_function_eV": 0.25, "segregation_energy_eV": -1.16}, "change_in_work_of_separation_eV_per_guest": {"r²SCAN": -0.08, "PBEsol": 0.14, "RPBE": -0.12}, "at_this_coverage": {"r²SCAN": {"J_m2": -0.01, "percent_of_the_clean_work": -0.5}}, "agreement": "The methods disagree on the sign. In r²SCAN and RPBE it lowers the work of this parting, which isn't the easiest. In PBEsol it raises the work of this parting, which isn't the easiest. They span 0.26 eV, or 186% of the largest."}}, "structure": {"about": "The lowest form at the boundary, relaxed in r²SCAN, in Å, from the guest outwards. The boundary is normal to z.", "cell": [[8.173, 0.0, 0.0], [4.087, 12.923, 0.0], [0.0, 0.0, 29.149]], "atoms": "P 0.00 0.00 0.00; Al 0.00 0.91 -2.20; Sc -1.97 1.70 0.35; Sc 1.97 1.69 0.35; Sc 1.93 -1.17 -1.36; Sc -1.93 -1.17 -1.36; Al 0.01 0.91 2.60; Al -1.96 -1.01 1.96; Al 1.97 -1.01 1.96; Al 0.01 -2.96 1.42; Al 0.00 -3.26 -1.13; Al 0.00 3.47 -1.03; Al 0.00 3.51 1.64; Al 0.00 -1.78 -3.45; Al -4.08 -0.45 0.41; Sc 0.01 -1.69 4.00; Sc 2.05 2.77 -2.92; Sc -2.05 2.77 -2.92; Al 2.05 0.14 -4.05; Al -2.05 0.14 -4.05; Al 4.09 0.84 -2.00; Al -2.02 2.75 3.28; Al 2.03 2.75 3.28; Al 4.09 0.95 2.64; Al -2.03 0.24 4.62; Al 2.04 0.24 4.62; Al 2.06 -3.77 -2.78; Al -2.06 -3.77 -2.79; Al 0.00 2.11 -4.80; Al -2.03 -3.63 3.20; Al 2.04 -3.63 3.20; Al -4.08 -2.99 1.46; Al -4.09 -3.14 -1.09; Sc 2.05 -4.98 0.01; Sc -2.05 -4.98 0.01; Al 4.09 3.44 -1.01; Al -4.09 -1.73 -3.41; Al 4.09 3.48 1.64; Sc 0.00 2.17 5.32; Al 2.04 5.27 -1.49; Al -2.04 5.27 -1.49; Al 0.00 4.70 -3.51; Al 0.00 5.90 0.22; Sc -4.08 -1.68 4.00; Al 0.00 -0.49 -6.05; Al 0.00 -5.71 -2.16; Al -2.04 5.40 2.01; Al 2.04 5.40 2.01; Sc 0.00 -5.60 2.73; Al 0.00 4.75 4.03; Sc -2.05 -2.43 -5.39; Sc 2.05 -2.43 -5.39; Al 0.00 -4.36 -4.74; Al 0.01 -0.40 6.59; Al 4.09 2.07 -4.77; Al -2.04 -2.33 5.92; Al 2.05 -2.33 5.92; Al 0.01 -4.27 5.27; Sc 4.09 2.16 5.30; Al -2.05 4.04 -5.45; Al 2.05 4.04 -5.45; Al 4.09 4.69 -3.52; Sc -2.04 1.44 -6.70; Sc 2.05 1.44 -6.70; Al 4.09 5.88 0.24; Al -4.09 -5.68 -2.15; Al -4.09 -0.50 -6.06; Sc -4.08 -5.58 2.72; Al 4.09 4.76 4.03; Al -2.04 4.12 5.92; Al 2.05 4.12 5.92; Al -4.09 -4.36 -4.73; Al -2.04 1.53 7.24; Al 2.05 1.53 7.24; Al -4.08 -0.40 6.59; Sc 2.05 -6.32 -4.14; Sc -2.05 -6.32 -4.14; Al -4.08 -4.27 5.27; Al 0.00 -3.06 -7.34; Al -2.04 -6.22 4.63; Al 2.05 -6.22 4.63; Al 0.00 3.38 -7.38; Al -2.04 -1.14 -7.99; Al 2.04 -1.14 -7.99; Sc 0.00 -2.97 7.88; Al 0.00 5.98 -6.08; Al -2.04 -5.01 -6.70; Al 2.04 -5.01 -6.70; Al 0.00 3.48 7.88; Al 0.00 0.79 -8.66; Al -2.04 -1.04 8.52; Al 2.05 -1.04 8.52; Sc 0.01 6.06 6.56; Al -4.08 -3.06 -7.34; Al -2.04 -4.92 7.21; Al 2.05 -4.92 7.21; Al 4.09 3.38 -7.37; Sc 0.00 0.90 9.19; Sc -4.08 -2.97 7.88; Al 4.09 5.98 -6.08; Al 4.09 3.48 7.88; Al 4.09 0.80 -8.66; Sc 4.09 6.06 6.56; Sc -2.04 5.33 -8.02; Sc 2.05 5.33 -8.02; Al -2.04 2.73 -9.32; Al 2.04 2.73 -9.32; Sc 4.09 0.90 9.20; Al 0.00 -1.79 -9.95; Sc -2.04 -3.70 -9.27; Sc 2.05 -3.70 -9.27; Al -2.04 5.42 8.50; Al 2.05 5.42 8.50; Al 0.00 -5.65 -8.66; Al -2.04 2.84 9.84; Al 2.05 2.84 9.84; Al 0.00 -1.67 10.51; Al -2.04 -3.61 9.82; Al 2.05 -3.61 9.82; Al 0.00 -5.56 9.14; Sc -2.04 0.13 -10.59; Sc 2.05 0.13 -10.59; Al -4.08 -1.79 -9.95; Al 0.00 4.69 -9.96; Al -4.08 -5.65 -8.66; Al -2.04 0.22 11.14; Al 2.05 0.22 11.14; Al -4.08 -1.67 10.51; Al -4.08 -5.56 9.14; Sc 0.00 4.79 10.44; Al 0.00 2.09 -11.37; Al 4.09 4.69 -9.96; Al 0.00 2.25 11.79; Al 0.00 -4.30 -11.30; Sc 4.09 4.79 10.45; Al 4.09 2.08 -11.38; Al -2.04 -2.51 -11.94; Al 2.05 -2.51 -11.94; Sc 0.00 -4.27 11.68; Al -2.04 -6.30 -10.55; Al 2.05 -6.30 -10.55; Al 0.00 -0.55 -12.60; Al 4.09 2.25 11.79; Sc -2.04 4.04 -11.86; Sc 2.05 4.04 -11.86; Al -4.08 -4.30 -11.30; Al -2.04 -6.21 11.07; Al 2.05 -6.21 11.07; Al -2.04 -2.37 12.54; Al 2.05 -2.37 12.54; Sc -4.08 -4.27 11.68; Sc 0.00 -0.33 13.14; Al -4.08 -0.55 -12.60; Al -2.04 4.17 12.42; Al 2.05 4.17 12.42; Al -2.04 1.45 -13.15; Al 2.05 1.45 -13.15; Al -2.04 1.66 13.46; Al 2.05 1.66 13.46; Sc -4.08 -0.33 13.14; Al 0.00 5.98 -12.57; Al -2.04 -5.05 -12.94; Al 2.05 -5.05 -12.94; Al -2.04 -1.11 -14.19; Al 2.05 -1.11 -14.19; Al 0.00 6.14 13.09; Al 4.09 5.98 -12.57; Al -2.04 -4.97 13.56; Al 2.05 -4.97 13.56; Sc 0.00 -3.24 -14.23; Sc 0.00 3.47 14.57; Al 4.09 6.14 13.09; Sc -4.08 -3.24 -14.23; Al -2.04 5.51 -14.35; Al 2.05 5.51 -14.35; Sc 4.09 3.47 14.57"}, "run_times": ["relaxations with the learned potential PET-MAD, which propose the guest's sites, 3 runs (108 to 176 atoms): 86 to 498 s each on 16 vCPUs (AMD EPYC).", "r²SCAN relaxation, 20 runs (108 to 176 atoms): 29 to 491 s each on 8 vCPUs (AMD EPYC, Intel Xeon).", "r²SCAN single point, with a search for lower electronic states, in the DFT code, 2 runs (108 atoms): 216 to 226 s each on 8 vCPUs (AMD EPYC).", "PBEsol stresses of the perfect crystal, for its lattice, in the DFT code (4 atoms): 5 s on 16 vCPUs (AMD EPYC).", "PBEsol single point, with a search for lower electronic states, in the DFT code, 2 runs (108 atoms): 72 to 84 s each on 8 vCPUs (AMD EPYC).", "RPBE stresses of the perfect crystal, for its lattice, in the DFT code (4 atoms): 5 s on 16 vCPUs (AMD EPYC).", "RPBE single point, with a search for lower electronic states, in the DFT code, 2 runs (108 atoms): 68 to 97 s each on 8 vCPUs (AMD EPYC).", "r²SCAN single point, with a search for lower electronic states, in the DFT code, 2 runs (176 atoms): 31 to 44 s each on one H200.", "r²SCAN single point, with a search for lower electronic states, in the DFT code, 8 runs (176 atoms): 313 to 1,911 s each on 16 vCPUs (AMD EPYC, Intel Xeon).", "PBEsol single point, with a search for lower electronic states, in the DFT code, 3 runs (176 atoms): 291 to 1,136 s each on 16 vCPUs (AMD EPYC, Intel Xeon).", "PBEsol single point, with a search for lower electronic states, in the DFT code (176 atoms): 21 s on one H100.", "RPBE single point, with a search for lower electronic states, in the DFT code, 3 runs (176 atoms): 398 to 1,539 s each on 16 vCPUs (Intel Xeon).", "RPBE single point, with a search for lower electronic states, in the DFT code (176 atoms): 24 s on one H100.", "PBEsol single point, with a search for lower electronic states, in the DFT code (176 atoms): 23 s on one H200.", "RPBE single point, with a search for lower electronic states, in the DFT code (176 atoms): 24 s on one H200."]}